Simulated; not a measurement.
{"material": "amorphous SiO₂/largely crystalline HfO₂ with an oxide layer of 50% Ta and 50% W, at 3.6×10¹⁴ cations/cm²", "family": "thinner and thicker dipole layers between amorphous silica and largely crystalline hafnia", "design": {"dopant": "W", "codopant": "Ta", "share": 50, "cations": 4}, "added_cations_1e14_per_cm2": {"Ta": 1.81, "W": 1.81}, "method": "Learned potentials made this structure. NEP89 quenched the two films, and PET-MAD relaxed them, and then, with every mass set to 25 u, melted the middle of the stack at 5000 K, held it at 3200 K for 4.5 ps, cooled it to 1400 K in 9 ps and then to 100 K, and relaxed it. r²SCAN at 500 eV (PAW, Γ point, dipole correction) then relaxed it for up to 12 steps, towards 0.12 eV/Å. Atoms tagged 0 stayed where the potentials put them, and those tagged 2 moved as one body. The undoped stacks' and crystalline oxides' values were calculated beforehand in the DFT code, with the same PAW files. A threshold shift is the vacuum step of a blank, which is the same stack with a layer of HfO₂, less this stack's. The blank's layer has as many cations as this one. What HSE06 adds to the blank is taken from a blank with eight. No cell was tested for whether bonds still join the silica to the hafnia.", "check_against_measurements": "At this dose the method failed its check. With La, Al and Y, mean shifts from the blank were 0.165 V off, where predicting no shift gives 0.166, though the three came out in the measured order. From the stack with no layer, which wasn't the check's zero, they were 0.05 V off. The measured values were interpolated or scaled from other doses, and the other elements and quantities are unchecked at this one. Measured with Ta alone, in other stacks: about +0.1 V from a cap of unknown dose (Sato et al., VLSI Symposium 2008). No measured shift was compared for W.", "limits": "There is no silicon channel, gate metal or fixed charge, and the layer was put at the interface by hand. The potentials have no explicit long-range electrostatics. PET-MAD's energies favour large dipoles more than r²SCAN's do, so it probably exaggerates differences between layers. The slab's free faces can set its gap. The melt's height is fixed by an assumed volume for each oxide, which the added thickness mostly repeats.", "note": "This is one small glass. Its step scatters from glass to glass by 0.6 to 1.2 V, depending on the layer, so only the mean of many is a prediction. A state's shares are as the DFT code divides it among the atoms, and another division would give other shares.", "zero_of_the_shifts": "The blank only adds HfO₂ to HfO₂, which should shift nothing, yet its vacuum step lies 0.21 ± 0.05 V from that of the stack with no layer, for an unknown cause. So the zero of these shifts is unsure by about that much, and those from the blank were mostly more negative than the measured ones. This layer's mean shift is negative from the blank and positive from the stack with no layer, so the calculation doesn't show which way it moves a threshold.", "threshold_shift_of_all_cells_V": {"mean": -0.165, "standard_error": 0.078, "cells": 126, "mean_from_the_stack_with_no_layer": 0.047}, "r2SCAN": {"vacuum_step_hafnia_less_silica_eV": -2.389, "slab_gap_eV": 2.679, "highest_filled_state_shares": {"O": 0.94, "Si": 0.03, "Hf": 0.01, "Ta": 0.02, "W": 0.0}, "lowest_empty_state_shares": {"O": 0.4, "Si": 0.0, "Hf": 0.03, "Ta": 0.03, "W": 0.53}, "threshold_shift_V": 1.27, "largest_force_left_eV_per_angstrom": 0.099, "dopants": {"Ta": {"effective_coordination_number": 4.8, "oxygen_bond_angstrom": 1.926, "share_of_its_oxygens_on_Si": 0.4, "share_of_its_oxygens_on_Hf": 0.6}, "W": {"effective_coordination_number": 4.71, "oxygen_bond_angstrom": 1.838, "share_of_its_oxygens_on_Si": 0.22, "share_of_its_oxygens_on_Hf": 0.78}}, "Si_O_Si_bridges": 42, "oxygens_on_one_Si": 12, "O_O_bonds": 0}, "HSE06_on_that_structure": {"vacuum_step_hafnia_less_silica_eV": -2.533, "slab_gap_eV": 3.748}, "structure_from_the_learned_potentials": {"cell_angstrom": [10.5, 10.5, 28.0], "elements": "O O O O Si O O Si O O O Si O O Si O O Si O O O O O O O O O O Si O Si O Si O O Si O Si O O O O Si O Si O O Si O O Si Si Si O O Si O O O O O Si Si O Si Si O Si Si Si O O O O O O O O O O O Hf Hf O Hf Hf O O O O O O O O O O O O O Hf O Hf O Hf O O O Hf O O O O Hf O O O O O Hf O Hf O Hf Hf Hf Hf Hf Hf Hf Hf O O O Hf Hf O O Hf O O O Hf O Hf O O O O O O Ta O O W O O O Ta W", "tags": "101111010100111100110011010010011000100010010101010101110000000101001001112111112221212111222121222222121211122211112212112111112122122222221112111111111111111", "positions_angstrom": [[0.883, 1.919, 9.697], [8.316, 8.392, 5.271], [4.941, 4.238, 11.896], [2.623, 1.855, 13.01], [1.684, 0.632, 13.464], [3.807, 7.528, 15.197], [6.318, 6.711, 5.093], [6.175, 3.834, 12.855], [1.421, 1.264, 5.347], [6.371, 1.014, 10.158], [6.534, 1.057, 5.772], [5.37, 5.598, 5.784], [4.859, 9.333, 10.166], [4.207, 5.043, 9.422], [7.389, 1.361, 11.401], [0.256, 3.129, 11.869], [9.181, 1.003, 5.413], [1.27, 0.757, 8.644], [8.953, 1.366, 10.912], [9.365, 3.6, 9.643], [0.269, 9.429, 5.547], [5.67, 9.144, 5.579], [7.084, 0.296, 12.618], [3.411, 7.486, 8.938], [2.613, 5.385, 7.388], [7.094, 4.568, 16.844], [7.86, 4.992, 7.949], [8.038, 2.604, 7.129], [4.068, 5.287, 11.033], [3.978, 0.631, 5.548], [2.709, 4.539, 6.003], [9.299, 6.195, 9.87], [3.898, 8.064, 10.395], [3.137, 3.019, 6.301], [5.168, 0.045, 7.845], [8.206, 8.943, 8.172], [1.317, 9.909, 9.519], [0.126, 0.5, 5.93], [1.202, 4.577, 5.411], [2.591, 0.856, 7.717], [1.051, 10.341, 12.2], [9.595, 8.329, 7.593], [6.825, 8.054, 5.854], [4.571, 6.839, 11.232], [2.78, 1.459, 6.216], [5.773, 3.11, 14.246], [8.992, 4.563, 5.609], [6.727, 10.01, 13.978], [10.44, 6.802, 5.619], [7.105, 2.853, 11.962], [10.389, 5.257, 6.092], [1.223, 9.262, 11.001], [3.793, 6.082, 8.228], [10.492, 8.234, 10.977], [9.687, 6.275, 12.646], [10.106, 2.491, 10.554], [3.939, 5.173, 5.116], [8.042, 10.459, 7.606], [7.034, 8.044, 7.483], [0.086, 0.824, 7.543], [4.993, 6.322, 7.185], [9.786, 8.22, 5.978], [7.77, 4.099, 6.599], [7.379, 9.253, 9.54], [9.235, 4.966, 8.818], [5.965, 10.166, 9.324], [6.305, 4.276, 5.941], [5.329, 0.082, 6.222], [9.402, 7.075, 11.221], [7.97, 1.132, 6.494], [10.423, 5.112, 7.726], [2.622, 8.514, 11.269], [0.606, 1.165, 14.552], [8.518, 3.101, 14.806], [5.719, 7.073, 22.853], [9.483, 6.603, 18.884], [4.411, 3.448, 19.319], [7.181, 8.476, 14.028], [4.093, 0.11, 19.247], [5.144, 9.039, 16.934], [8.481, 1.821, 21.091], [1.761, 8.818, 22.479], [4.348, 0.07, 21.38], [5.649, 2.289, 17.542], [9.595, 3.571, 21.38], [5.923, 4.621, 18.614], [5.76, 5.316, 20.897], [10.209, 3.573, 19.294], [2.392, 9.998, 14.518], [10.011, 9.568, 16.377], [8.161, 7.067, 22.906], [2.909, 0.069, 22.904], [3.232, 5.32, 21.092], [5.076, 9.925, 14.321], [0.468, 7.071, 22.851], [9.888, 4.854, 16.973], [5.719, 3.569, 22.855], [0.511, 8.817, 20.894], [2.909, 3.569, 22.907], [1.761, 5.319, 22.479], [8.16, 0.068, 22.904], [7.013, 8.818, 22.481], [1.428, 10.462, 18.453], [1.762, 1.817, 22.48], [2.317, 2.573, 18.302], [0.509, 5.32, 20.893], [9.323, 0.536, 19.197], [1.158, 0.039, 16.273], [7.666, 8.282, 17.267], [3.232, 1.82, 21.091], [8.483, 8.818, 21.09], [8.481, 5.32, 21.089], [8.302, 6.255, 17.196], [7.362, 3.601, 19.402], [4.259, 7.645, 19.141], [7.256, 0.338, 15.302], [8.16, 3.57, 22.907], [5.759, 1.811, 20.898], [2.462, 8.713, 18.955], [0.509, 1.81, 20.895], [1.866, 3.707, 12.824], [6.853, 10.31, 18.649], [7.012, 1.817, 22.482], [6.079, 8.421, 18.709], [0.506, 1.759, 18.836], [0.512, 5.42, 18.651], [10.211, 3.35, 15.643], [6.913, 2.777, 15.848], [4.346, 3.57, 21.384], [7.496, 1.671, 19.14], [2.909, 7.069, 22.905], [5.76, 8.817, 20.897], [3.567, 0.684, 16.55], [9.598, 0.07, 21.378], [7.012, 5.319, 22.482], [3.232, 8.819, 21.09], [0.469, 3.571, 22.849], [4.347, 7.071, 21.381], [5.719, 0.07, 22.853], [0.468, 0.069, 22.851], [8.155, 1.768, 17.256], [8.261, 10.163, 16.963], [2.559, 5.048, 11.539], [9.598, 7.07, 21.378], [8.605, 6.574, 15.241], [0.309, 1.832, 16.857], [6.9, 5.271, 13.221], [4.585, 5.241, 16.963], [7.962, 7.64, 11.691], [0.842, 4.204, 14.388], [7.987, 6.771, 13.478], [1.877, 5.623, 16.831], [3.33, 4.805, 14.459], [3.347, 5.838, 15.862], [2.471, 8.864, 16.862], [6.704, 6.487, 18.632], [1.622, 7.036, 19.075], [3.946, 1.716, 18.245], [3.945, 9.417, 15.694]]}, "structure_after_r2SCAN": {"cell_angstrom": [10.5, 10.5, 28.0], "elements": "O O O O Si O O Si O O O Si O O Si O O Si O O O O O O O O O O Si O Si O Si O O Si O Si O O O O Si O Si O O Si O O Si Si Si O O Si O O O O O Si Si O Si Si O Si Si Si O O O O O O O O O O O Hf Hf O Hf Hf O O O O O O O O O O O O O Hf O Hf O Hf O O O Hf O O O O Hf O O O O O Hf O Hf O Hf Hf Hf Hf Hf Hf Hf Hf O O O Hf Hf O O Hf O O O Hf O Hf O O O O O O Ta O O W O O O Ta W", "tags": "101111010100111100110011010010011000100010010101010101110000000101001001112111112221212111222121222222121211122211112212112111112122122222221112111111111111111", "positions_angstrom": [[0.89, 1.914, 9.695], [8.316, 8.392, 5.271], [4.818, 4.189, 11.855], [2.686, 1.876, 12.843], [1.702, 0.699, 13.3], [3.75, 7.531, 14.959], [6.318, 6.711, 5.093], [6.112, 3.821, 12.753], [1.421, 1.264, 5.347], [6.368, 1.043, 10.075], [6.534, 1.057, 5.772], [5.37, 5.598, 5.784], [4.885, 9.329, 10.157], [4.236, 5.034, 9.394], [7.379, 1.391, 11.311], [0.273, 3.116, 11.852], [9.181, 1.003, 5.413], [1.27, 0.757, 8.644], [8.952, 1.373, 10.874], [9.372, 3.616, 9.655], [0.269, 9.429, 5.547], [5.67, 9.144, 5.579], [7.067, 0.32, 12.514], [3.4, 7.476, 8.954], [2.613, 5.385, 7.388], [7.068, 4.55, 16.7], [7.86, 4.992, 7.949], [8.038, 2.604, 7.129], [4.039, 5.305, 10.982], [3.978, 0.631, 5.548], [2.709, 4.539, 6.003], [9.289, 6.224, 9.825], [3.917, 8.072, 10.391], [3.137, 3.019, 6.301], [5.168, 0.045, 7.845], [8.206, 8.943, 8.172], [1.314, 9.88, 9.471], [0.126, 0.5, 5.93], [1.202, 4.577, 5.411], [2.591, 0.856, 7.717], [1.01, 10.394, 12.086], [9.595, 8.329, 7.593], [6.825, 8.054, 5.854], [4.584, 6.835, 11.222], [2.78, 1.459, 6.216], [5.73, 3.064, 14.125], [8.992, 4.563, 5.609], [6.667, 10.016, 13.843], [10.44, 6.802, 5.619], [7.069, 2.89, 11.843], [10.389, 5.257, 6.092], [1.244, 9.256, 10.956], [3.793, 6.082, 8.228], [10.553, 8.19, 10.981], [9.616, 6.217, 12.582], [10.111, 2.491, 10.54], [3.939, 5.173, 5.116], [8.042, 10.459, 7.606], [7.034, 8.044, 7.483], [0.086, 0.824, 7.543], [4.993, 6.322, 7.185], [9.786, 8.22, 5.978], [7.77, 4.099, 6.599], [7.394, 9.261, 9.543], [9.235, 4.966, 8.818], [5.976, 10.164, 9.299], [6.305, 4.276, 5.941], [5.329, 0.082, 6.222], [9.422, 7.071, 11.184], [7.97, 1.132, 6.494], [10.423, 5.112, 7.726], [2.659, 8.56, 11.276], [0.648, 1.285, 14.391], [8.496, 3.115, 14.628], [5.66, 7.045, 22.644], [9.457, 6.572, 18.722], [4.348, 3.445, 19.114], [7.087, 8.472, 13.904], [4.039, 0.08, 19.043], [5.108, 9.034, 16.715], [8.422, 1.794, 20.882], [1.702, 8.79, 22.27], [4.288, 0.042, 21.171], [5.593, 2.264, 17.346], [9.536, 3.544, 21.171], [5.865, 4.632, 18.434], [5.7, 5.288, 20.688], [10.128, 3.547, 19.1], [2.349, 10.02, 14.341], [9.974, 9.607, 16.114], [8.102, 7.04, 22.696], [2.85, 0.041, 22.695], [3.173, 5.292, 20.883], [5.014, 9.959, 14.129], [0.409, 7.043, 22.642], [9.869, 4.841, 16.78], [5.66, 3.541, 22.646], [0.452, 8.79, 20.685], [2.85, 3.541, 22.698], [1.702, 5.291, 22.27], [8.101, 0.041, 22.694], [6.954, 8.79, 22.272], [1.367, 10.446, 18.261], [1.702, 1.789, 22.27], [2.262, 2.566, 18.093], [0.45, 5.292, 20.684], [9.27, 0.496, 18.99], [1.125, 0.064, 16.084], [7.662, 8.279, 17.131], [3.173, 1.793, 20.882], [8.424, 8.791, 20.881], [8.422, 5.292, 20.88], [8.266, 6.231, 17.043], [7.272, 3.579, 19.228], [4.208, 7.632, 18.928], [7.206, 0.331, 15.166], [8.101, 3.543, 22.698], [5.7, 1.783, 20.688], [2.405, 8.689, 18.745], [0.45, 1.782, 20.686], [1.922, 3.738, 12.713], [6.782, 10.307, 18.462], [6.953, 1.79, 22.272], [6.031, 8.422, 18.502], [0.453, 1.746, 18.63], [0.476, 5.384, 18.447], [10.215, 3.342, 15.413], [6.91, 2.767, 15.691], [4.287, 3.542, 21.174], [7.433, 1.659, 18.952], [2.85, 7.041, 22.696], [5.701, 8.789, 20.688], [3.505, 0.677, 16.37], [9.538, 0.042, 21.169], [6.953, 5.291, 22.272], [3.173, 8.791, 20.881], [0.41, 3.543, 22.64], [4.288, 7.043, 21.171], [5.66, 0.042, 22.644], [0.409, 0.042, 22.642], [8.121, 1.757, 17.091], [8.243, 10.155, 16.806], [2.503, 5.132, 11.432], [9.538, 7.042, 21.169], [8.541, 6.588, 15.111], [0.23, 1.832, 16.678], [6.796, 5.278, 13.108], [4.584, 5.305, 16.768], [7.994, 7.693, 11.626], [0.879, 4.275, 14.249], [7.908, 6.768, 13.361], [1.869, 5.616, 16.618], [3.366, 4.743, 14.297], [3.331, 5.833, 15.656], [2.416, 8.852, 16.662], [6.666, 6.487, 18.471], [1.577, 7.011, 18.874], [3.893, 1.694, 18.046], [3.885, 9.392, 15.485]]}, "run_times": ["melt and quench of 2 cells with the learned potential PET-MAD, 64 runs (159 atoms): 2,509 to 5,052 s each on 4 vCPUs (AMD EPYC, Intel Xeon).", "r²SCAN relaxation, 128 runs (159 atoms): 104 to 680 s each on 16 vCPUs (AMD EPYC, Intel Xeon).", "HSE06 single point, 4 runs (159 atoms): 399 to 726 s each on 16 vCPUs (AMD EPYC)."]}